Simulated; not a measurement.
{"formula": "SbO(AsO4)", "space_group": "P2_12_12_1", "property": "point defect", "of": {"defect": "Mo on As's site"}, "method": {"name": "r²SCAN supercell at one k-point, searched from several starting structures in PBEsol, corrected for its size, and set against HSE06's band edges", "program": "VASP 6.6.1, with our DFT code for the band edges and the permittivity, and pydefect 0.10.1 for the correction", "known_error": "Twenty donors' levels were 0.15 eV from measured ones on average, but the seven deeper than 0.1 eV were 0.4 off and the worst 1.4; formation energies were 0.5 eV off for Schottky and Frenkel pairs, nearly all in halides, and a like calculation of neutral oxygen vacancies was 0.8 eV off."}, "notes": ["Charges from +1 to −1 were calculated, in a supercell of 56 atoms whose images lie 9.8 Å apart. There, at one mean-value k-point, away from Γ, VASP relaxed twelve defect structures with PBEsol, and then, with r²SCAN, the best at each charge that the defect held. A relaxation stops, often at its first step in the second functional, once it is predicted to gain under 4 meV more in the first or 8 meV in the second, and that gain is counted. One that runs out of steps may have up to 50 meV left. The size correction (after Kumagai and Oba) uses a static permittivity of 6.5 to 8.4 by axis.", "The remaining notes are on the crystal's structure and ground state.", "The gap in r²SCAN is typically 20 to 30% too narrow, by our tests."], "caution": "Some of these results are doubtful; see the notes after them.", "values": {"host_band_gap_eV": 3.97, "stable_charges": [1, 0], "further_charges_may_be_stable": true, "transition_levels": [{"charges": "+1/0", "above_valence_band_eV": null, "below_conduction_band_eV": null}], "formation_energy_with_fermi_level_at_valence_band_top_eV": {"+1": -2.24, "0": null}, "formation_energy_with_fermi_level_in_mid_gap_eV": -0.25, "growth_for_these_energies": {"favours_the_defect": "most", "chemical_potentials_from_elements_at_0_K_eV": {"Mo": -4.62, "As": -1.56}, "in_equilibrium_with": ["solid MoO₃ from the Materials Project", "solid SbO₂ from the Materials Project"]}, "unpaired_electrons": {"+1": 0, "0": 1}}, "structure": {"cell": {"a": 4.923, "b": 8.789, "c": 9.215}, "sites": [["Sb", "4a", 0.1171, 0.152, 0.3972], ["As", "4a", 0.1069, 0.5291, 0.7879], ["O", "4a", 0.0503, 0.5011, 0.9675], ["O", "4a", 0.0797, 0.8243, 0.0283], ["O", "4a", 0.1778, 0.6123, 0.2454], ["O", "4a", 0.1869, 0.0201, 0.8061], ["O", "4a", 0.2226, 0.706, 0.7494]], "relaxed_in": "r²SCAN", "starting_structure": "a calculated one from the Materials Project"}, "ground_state": {"method": "r²SCAN", "program": "our DFT code", "energy_above_hull_meV_per_atom": 0, "magnetic_order": "none"}, "notes_on_the_results": {"notes": ["Aligned by the mean electrostatic potential, HSE06's valence-band top lies 0.89 eV below r²SCAN's, and its conduction-band bottom 0.34 eV above r²SCAN's, whose gap is 2.74 eV with the supercell's settings. These values leave out spin–orbit coupling, which hardly changes the ground state's gap. Unless it is said below, a deep level stays put while those edges move, so its depth changes by that edge's shift.", "It isn't known whether the defect can turn negative.", "At a charge of +1, it has 4 O at 1.76 Å, where As had 4 O at 1.69 Å. At a charge of 0 the defect has the localised electron. 65% of its orbital is on one Mo, with 7% on one O nearby. The Mo's 4 bonds to O, of 1.76 Å, lengthen by 0.05 Å.", "The following capture's numbers are only for information, and aren't settled, since the energy of one of its two charges isn't. At a charge of 0 the defect can capture a hole from the valence-band top, which frees 2.87 eV. The atoms then move, by 2.5 amu^½ Å in mass-weighted distance, and give 1.03 eV to phonons, so the emission peaks at 1.84 eV. Of that relaxation, 0.43 eV is the correction for the cell's size, mostly for the ions' polarisation beyond it. The motion and its forces are only those within the cell. By the forces that set off that motion, the phonons' mean energy is 86 meV, and so the Huang–Rhys factor is 12. That makes the band 0.70 eV wide at half its height in the cold, and 0.73 eV at 300 K. The two states' parabolas cross 0.82 eV up, which is the classical barrier to capture without light. Any error in HSE06's gap passes into these energies.", "Where Mo has a partly filled d or f shell, its levels are less sure, since r²SCAN misplaces such a shell. At a charge of −1 the extra electrons spread widely from each of the search's usual starting structures that settled in PBEsol, whose conduction band lies too low. So four distorted starting structures were relaxed again at a k-point where that band lies 0.69 eV higher. None gave a settled structure with those electrons localised in the gap. A DX centre isn't ruled out.", "At a charge of 0 the electron settles deeply on Mo, whose empty d levels r²SCAN may put far too low, so that charge's energy and levels aren't settled.", "These numbers aren't settled, and are only for information. With the Fermi level at the valence-band top, the formation energy came out at 0.63 eV at a charge of 0. A localised carrier's energy is from an orbital of the distorted cell without it, and moves with its band edge from r²SCAN to HSE06. Counted from the valence-band top, the runs put the level (+1/0) at 2.87 eV.", "O₂ is taken as no richer than at 1000 K and 1 bar, and all else is at 0 K. With the Fermi level less than 2.24 eV above the valence-band top its energy is below zero, so it would form until it had pushed the Fermi level back.", "Only the nearest neighbours are listed, so longer bonds may be left out. HSE06 often makes so wide a gap too narrow, by a few tenths of an eV or, in the widest, by over 2 eV, so levels may lie further from one edge or both than is given, and one just inside the true gap may be missed. The edges' error also passes into the formation energies of charged states, and of those with a shallow or localised carrier.", "The remaining notes are on the crystal's structure and ground state.", "Only estimates put some other structures of this formula higher, so one may still be lower. They rest partly on a stored DFT result in our DFT code's r²SCAN+rVV10, shifted by a fit to the scale of our DFT code's r²SCAN, and partly on a structure that a learned potential relaxed, and DFT didn't."]}, "run_times": {"this_property": ["Our DFT code, r²SCAN single point (28 atoms, 24 k-points): 16 s on 4 vCPUs (AMD EPYC).", "Our DFT code, HSE06 single point with band energies (28 atoms, 45 k-points, bands at 1 k-point): 3.5 min on 16 vCPUs (AMD EPYC).", "Our DFT code, r²SCAN single point with band energies (28 atoms, 54 k-points, bands at 4 k-points): 37 s on 4 vCPUs (AMD EPYC).", "Our DFT code, r²SCAN DFPT Γ-point phonons, permittivity and Born charges with their ground state (28 atoms, 54 k-points, further k-points of its own for the field's response): 2.5 min on 16 vCPUs (AMD EPYC).", "pydefect, finite-size charge corrections, 18 runs: 2 to 3 s each on 4 vCPUs (AMD EPYC), summing to 49 s.", "Its runs, timed or not, include those on the perfect crystal, and any on an element, but not those behind its hull of competing phases."]}}